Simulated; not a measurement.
{"formula": "Y6Si2Bi", "space_group": "Immm", "property": "electric field gradients and quadrupole couplings", "method": {"name": "r²SCAN", "program": "dft", "known_error": "In our tests on 74 crystals, none a known magnet or with a U, 83 quadrupole couplings lay typically 10% from the measured ones, but small ones can be far off, and in four salts with nearly degenerate d orbitals Fe's Mössbauer splittings were mostly 1.6 to 3 times too large."}, "notes": ["The gradients are for atoms at rest. Vzz is the tensor's principal value of largest size. A coupling is the size of eQVzz/h, for the isotope's tabulated quadrupole moment Q (Stone, IAEA, INDC(NDS)-0833, 2021, and for Bi arXiv:2503.19488). A site's number counts its element's sites in the structure's order. The gradients are calculated with harder PAW data than usual, which can change the gradients at elements other than Bi by about a tenth.", "Spin–orbit coupling is left out, which can move the gradients at and beside Bi. In our tests it moved some heavy elements' by next to nothing, and Bi's in Bi₂Se₃ by over half.", "The gradients are those of the magnetic state, whose order, uneven filling of the orbitals or slight distortion can give a site a gradient or an asymmetry that the structure's symmetry forbids. Where it makes a site's atoms differ, the largest is given. An NQR line leaves out the hyperfine field of that order, which would split it."], "caution": "The crystal's structure or ground state is in some doubt; see the notes after the results.", "values": {"sites": {"Y1": {"Vzz_1e21_V_per_m2": -1.37, "asymmetry": 0.39}, "Y2": {"Vzz_1e21_V_per_m2": 2.83, "asymmetry": 0.47}, "Y3": {"Vzz_1e21_V_per_m2": 6.79, "asymmetry": 0.55}, "Si1": {"Vzz_1e21_V_per_m2": 2.76, "asymmetry": 0.39}, "Si2": {"Vzz_1e21_V_per_m2": -2.22, "asymmetry": 0.67}, "Bi1": {"Vzz_1e21_V_per_m2": -12.2, "asymmetry": 0.69, "Vzz_axis": "along c", "isotope": "209Bi", "quadrupole_coupling_size_MHz": 124, "highest_NQR_line_MHz": 19.9}, "Bi2": {"Vzz_1e21_V_per_m2": -17.9, "asymmetry": 0.47, "Vzz_axis": "along b (towards a neighbouring Si)", "isotope": "209Bi", "quadrupole_coupling_size_MHz": 183, "highest_NQR_line_MHz": 29.9}}}, "structure": {"cell": {"a": 9.47, "b": 9.559, "c": 10.641}, "sites": [["Y", "8l", 0, 0.2955, 0.2406], ["Y", "8m", 0.2002, 0, 0.1809], ["Y", "8n", 0.2814, 0.3097, 0], ["Si", "4g", 0, 0.128, 0], ["Si", "4i", 0, 0, 0.3856], ["Bi", "2b", 0, 0.5, 0.5], ["Bi", "2d", 0.5, 0, 0.5]], "relaxed_in": "r²SCAN", "starting_structure": "a calculated one from the Alexandria database"}, "ground_state": {"method": "r²SCAN", "program": "dft", "energy_above_hull_meV_per_atom": 77, "magnetic_order": "antiferromagnetic", "kind_of_order_is_decided_in_this_method": false}, "notes_on_the_results": {"notes": ["By Löwdin's projections, Bi1's p orbital along the axis of Vzz holds 1.28 electrons, and the two across it 1.24 each on average; Bi2's p orbital along the axis of Vzz holds 1.24 electrons, and the two across it 1.25 each on average. These counts move charge from anions to cations, so they compare only between sites with like neighbours, and to about 0.03 electron. In our tests an imbalance of under 0.2 electron followed the gradient poorly.", "At Y1, Y2, Y3, Si1 and Si2, a coarser mesh of k-points may change the gradient by up to a quarter, or by 0.04 × 10²¹ V/m² where it is small.", "The remaining notes are on the crystal's structure and ground state.", "The magnetic order is undecided, since the lowest states are too close to rank with confidence. DFT often gives a metal weak moments that the real one lacks, so this one's may not be real."]}, "run_times": {"this_property": ["r²SCAN single point with electric field gradients, 2 runs (36 atoms, spin-polarised, 800 eV cutoff): 12 min (64 k-points) and 37 min (108 k-points) on 16 vCPUs (AMD EPYC).", "r²SCAN single point (36 atoms, 108 k-points, spin-polarised): 5.8 min on 16 vCPUs (AMD EPYC).", "Together these used 15 vCPU-hours."]}}